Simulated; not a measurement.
{"formula": "Sc6PS5", "space_group": "C2/m", "property": "optical response and colour of a metal", "method": {"name": "r²SCAN", "program": "dft", "known_error": "In our tests on 21 metals, its reflectance near 633 nm missed the measured one by 4 percentage points in the median, but by 19 to 28 in copper, TiN and AuAl₂, and in an earlier test by 38 in VN."}, "notes": ["The spectrum is that of independent particles, without local fields or spin–orbit coupling. The free electrons' damping isn't calculated, but taken as 0.1 eV. The transitions between bands are smeared by 0.1 eV, and their lifetimes, which would smooth peaks and dips, are left out.", "A reflectance is a flat surface's at normal incidence, and the colour is that of its mirror reflection in daylight. They and ε are means over polarisations. The film is free-standing and has that mean ε, and the sunlight is AM1.5G. The sphere is far smaller than the wavelength, and a value for a range is a mean over photon energy. The dip is the lowest clear local minimum from 390 to 750 nm, and its place is only rough.", "The lowest plasmon is taken as the first energy at which ε₁ rises through zero with an ε₂ under 2, or under 5 if that zero is sharp. The strongest peak of energy loss can lie far higher."], "structure": {"cell": {"a": 6.404, "b": 11.103, "c": 6.416, "beta": 109.43}, "sites": [["Sc", "4i", 0.2436, 0, 0.7587], ["Sc", "8j", 0.2429, 0.162, 0.2432], ["P", "2a", 0, 0, 0], ["S", "2d", 0, 0.5, 0.5], ["S", "4g", 0, 0.3333, 0], ["S", "4h", 0, 0.1686, 0.5]], "relaxed_in": "r²SCAN", "starting_structure": "a calculated one from the Alexandria database"}, "values": {"unscreened_plasma_energy_of_free_electrons_eV": 4.35, "least_unscreened_plasma_energy_over_polarisations_eV": 3.79, "polarisation_of_plasmon_and_onset": "in the direction in which the crystal conducts best", "lowest_plasmon_eV": 2.44, "interband_onset_eV": null, "width_of_clear_window_above_plasmon_eV": 0.0, "reflectance_percent": {"450 nm": 6, "550 nm": 38, "633 nm": 64, "650 nm": 68}, "permittivity_at_633_nm": {"ε1": -3.6, "ε2": 2.3}, "dip_in_reflectance": {"wavelength_nm": 460, "reflectance_percent": 5}, "interband_ε2": {"0.5 eV": 99, "0.75 eV": 19, "1 eV": 7.0, "1.25 eV": 3.7, "1.5 eV": 2.6, "2 eV": 2.1, "3 eV": 1.1, "5 eV": 6.2}, "plasmonic_quality_−ε1/ε2_at_633_nm": 1.5, "colour_CIELAB": {"L*": 69, "a*": 14, "b*": 60, "C*": 62}, "sunlight_absorbed_by_an_opaque_piece_percent": 37, "daylight_through_a_10_nm_film_percent": 79, "width_of_hyperbolic_range_eV": 0.0, "absorption_of_a_small_sphere_in_water_um2_per_um3": {"400 to 700 nm": 38, "700 to 1350 nm": 7.7}, "mean_interband_ε2_from_800_to_2500_nm": 16}, "ground_state": {"method": "r²SCAN", "program": "dft", "energy_above_hull_meV_per_atom": 1, "magnetic_order": "none"}, "notes_on_the_results": {"notes": ["The free electrons' plasma energy is 4.35 eV (4.7 at 39° from a, 4.5 along b and 3.8 at 19° from c). The plasmon is given for light polarised in the direction in which the crystal conducts best. With the transitions between bands, the lowest plasmon lies at 2.44 eV, where that polarisation's ε₁ rises through zero and ε₂, with the free electrons' part, is 1.7.", "Up to 8 eV, the mean ε₂ of the transitions between bands has a local peak of 8.2 at 5.8 eV. For light polarised in the direction in which the crystal conducts best, the ε₂ of the transitions between bands is already over 1 at 0.3 eV, the lowest energy that is looked at, so no onset is given. It is over 1 at the plasmon, so no clear window, in which it would stay under 1, opens there.", "At 633 nm, depending on the polarisation, the reflectance runs from 62 to 65%, a contrast of 3 points.", "Between 0.5 and 5 eV, a small sphere of it in water absorbs with its most prominent peak at 1.98 eV, where its cross-section for each volume is 92 μm² per μm³ and ε is −3.5 + 2.2i. The sphere's plasmon needs ε₁ near −3.5 and a small ε₂."]}, "run_times": {"this_property": ["r²SCAN single point with independent-particle optics (12 atoms, 288 k-points, 147 bands, k·p interpolation between the k-points): 61 s on 16 vCPUs (AMD EPYC)."]}}